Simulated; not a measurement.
{"formula": "AgZn", "space_group": "I4_1/amd", "property": "Bader charges", "method": {"name": "r²SCAN, with Bader's analysis of the density", "program": "our DFT code", "known_error": "In our tests on over 100 crystals, our DFT code's and VASP's mean charges of an element differed by 0.01 e in the median, and by about 0.3 e at most, in perchlorates, where our DFT code's match a calculation with all the electrons."}, "notes": ["A Bader charge is not an oxidation state: in a salt it's usually smaller, and in an alloy it also counts how the atoms share the space.", "Our own script averages the atoms' charges, and gives any maximum of the density on a bond between two like atoms of a non-metal or metalloid to those atoms.", "Electrons between the atoms, as in an electride, count as an atom's unless the density has a maximum there."], "structure": {"origin_choice": 2, "cell": {"a": 3.843, "c": 8.448}, "sites": [["Ag", "4a", 0, 0.75, 0.125], ["Zn", "4b", 0, 0.25, 0.375]], "relaxed_in": "r²SCAN", "starting_structure": "a calculated one from the Alexandria database"}, "values": {"mean_charges_e": {"Ag": -0.26, "Zn": 0.26}, "mean_basin_volumes_Å3": {"Ag": 17.6, "Zn": 13.6}}, "ground_state": {"method": "r²SCAN", "program": "our DFT code", "energy_above_hull_meV_per_atom": 17, "magnetic_order": "none"}, "notes_on_the_results": {"notes": ["The remaining notes are on the crystal's structure and ground state.", "Another structure of this formula, one from the Materials Project in space group Pm, lies 8 meV per atom below the crystal."]}, "run_times": {"this_property": ["Our DFT code, r²SCAN single point with Bader charges (4 atoms, 3,456 k-points): 17 s on 4 vCPUs (Intel Xeon)."]}}